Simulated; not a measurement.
{"formula": "Rb2Pt3S4", "space_group": "Fmmm", "property": "effective masses", "method": {"name": "r²SCAN+rVV10 without spin–orbit coupling or phonons, as the bare bands' conductivity masses, averaged over each edge's carriers at 300 K", "program": "The DFT code and BoltzTraP2 26.3.1", "known_error": "In our tests against HSE06 with spin–orbit coupling, r²SCAN's mean masses were 8% off for the electrons of 12 semiconductors and 13% off for the holes of nine, which were mostly too light."}, "notes": ["A carrier's mass is the harmonic mean over directions.", "The distance to the next band is the least at one k-point, among the states within 0.1 eV of the edge.", "Coordinates of k are in the reciprocal axes of the conventional cell.", "The remaining notes are on the crystal's structure and ground state.", "The gap in r²SCAN+rVV10 is typically 20 to 30% too narrow, by our tests."], "values": {"electron_mass_mₑ": 0.92, "electron_masses_by_direction_mₑ": {"along a": 0.52, "along c": 1.1, "along b": 2.5}, "electron_density_of_states_mass_mₑ": 1.9, "effective_density_of_conduction_states_at_300_K_per_cm3": 6.7e+19, "conduction_bottom_at": "near k = (0.42, 0, 1)", "distance_to_the_next_conduction_band_eV": 0.35, "hole_mass_mₑ": 1.1, "hole_masses_by_direction_mₑ": {"along c": 0.86, "along b": 1.0, "along a": 2.0}, "hole_density_of_states_mass_mₑ": 1.1, "effective_density_of_valence_states_at_300_K_per_cm3": 2.9e+19, "valence_top_at": "zone-boundary point k = (0, 1, 1)", "distance_to_the_next_valence_band_eV": 0.39}, "structure": {"cell": {"a": 6.344, "b": 10.894, "c": 12.715}, "sites": [["Rb", "8i", 0, 0, 0.3479], ["Pt", "4a", 0, 0, 0], ["Pt", "8e", 0.25, 0.25, 0], ["S", "16m", 0, 0.1671, 0.1172]], "relaxed_in": "r²SCAN+rVV10", "starting_structure": "a measured one from the Crystallography Open Database"}, "ground_state": {"method": "r²SCAN+rVV10", "program": "dft", "energy_above_hull_meV_per_atom": 16, "magnetic_order": "none"}, "run_times": {"this_property": ["r²SCAN+rVV10 single point with band energies, 2 runs (9 atoms, 45 k-points): 4 s (bands at 1 k-point) and 10 s (bands at 51 k-points) on 4 vCPUs (AMD EPYC).", "r²SCAN+rVV10 single point with band energies, 5 runs (9 atoms, 45 k-points): from 7 s (bands at 73 k-points) to 14 s (bands at 320 k-points) on 16 vCPUs (AMD EPYC), summing to 54 s.", "BoltzTraP2, band interpolation and Boltzmann transport (9 atoms, 4 bands, 615 irreducible k-points): 23 s on 4 vCPUs (AMD EPYC).", "Together these used 17 vCPU-minutes."]}}